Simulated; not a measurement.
{"formula": "TiNiSn", "space_group": "F-43m", "property": "the elastic constants, and the bulk, shear and Young's moduli, in a hybrid", "method": {"name": "small strains in a hybrid, starting from the crystal as relaxed in r²SCAN0", "program": "dft", "run_in": "r²SCAN0", "as_run": ["The DFT code strained the relaxed crystal in r²SCAN0. Its stresses are corrected for a coarse k-mesh by runs of r²SCAN."], "in_general": "The crystal is strained slightly along each independent direction, in the hybrid that relaxed it and its own magnetic order. Each cell's atoms are relaxed on a coarse k-mesh, and r²SCAN's change of stress on a fine one corrects for that, except in a magnetic or correlated insulator, or where a strain nearly closes r²SCAN's gap. The moduli are Hill's means at 0 K. The DFT code relaxes the crystal and each strained cell's atoms, and gives the stresses. Our own scripts combine them and fit the constants."}, "notes": ["The DFT code strained the relaxed crystal in r²SCAN0. Its stresses are corrected for a coarse k-mesh by runs of r²SCAN."], "values": {"bulk_modulus_in_GPa": 150, "shear_modulus_in_GPa": 84, "Young's_modulus_in_GPa": 212}, "structure": {"cell": {"a": 5.859}, "sites": [["Ti", "4a", 0, 0, 0], ["Ni", "4c", 0.25, 0.25, 0.25], ["Sn", "4b", 0.5, 0.5, 0.5]], "relaxed_in": "r²SCAN0", "starting_structure": "a calculated one from the Materials Project"}, "notes_on_the_results": {"notes": ["Elastic constants in GPa (atoms relaxed under strains of about 1%): C₁₁ = 268, C₁₂ = 91.5, C₄₄ = 80.8.", "A polycrystal, by Hill's mean: bulk modulus 150 GPa, shear modulus 83.7 GPa, Young's modulus 212 GPa, Poisson's ratio 0.27.", "Held at the hybrid's lattice and not its own, and with its atoms relaxed, r²SCAN gives a bulk modulus of 152 GPa and a shear modulus of 80.9 GPa."]}, "run_times": {"this_calculation": ["r²SCAN relaxation in a fixed cell for the elastic constants, 3 runs (3 atoms, 1,024 k-points): from 5 s (1 step) to 71 s (5 steps) on 4 vCPUs, summing to 2.3 min.", "r²SCAN0 relaxation in a fixed cell for the elastic constants, 2 runs (3 atoms, 6×6×6 k-mesh, 3 steps): 66 s to 1.9 min each on 16 vCPUs.", "r²SCAN single point for the elastic constants, 4 runs (3 atoms): from 3 s to 10 s (both of those: 6×6×6 k-mesh) on 4 vCPUs, summing to 30 s.", "Together these used 60 vCPU-minutes."]}}